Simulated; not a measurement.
{"series": "Capture at the (-2/-3) level of Al_Hf in Hf₀.₅Zr₀.₅O₂ in hafnia's polar orthorhombic form, with Hf and Zr in alternate (001) planes, alone and with a neighbouring defect", "what_changes": "the neighbour", "about": "These values are gathered from the members' own records, and the series may have further members that aren't given here. A pair of members is compared in the methods that have both. The methods disagree on it if two put it in opposite orders, each by more than any stated margin, and it's otherwise too close to tell if one is within that margin. Signs are counted likewise. A percentage is null where the mean size is within the margin. Agreement between methods doesn't show that they're right.", "quantities": [{"quantity": "the level above the valence band, in eV", "methods_and_checks": ["DFT, in supercells of 120 to 224 sites, with the screened hybrid HSE06, r²SCAN with 1/ε∞ of exact exchange (DD-r²SCAN), the middle-range hybrid HISS and plain r²SCAN. Each has its own band edges and its own curves, along the line between the two charges' minima. A small v is a vacancy. HSE06's levels passed their lab check, missing 55 measured ones, mostly in Si, Ge and GaN, by 0.13 eV on average (10% of the gap), while HISS's and r²SCAN's failed it. HSE06's differences within a host missed by 0.14 eV, nearly their own mean size, its only three in oxides were about 0.4 eV too shallow, and no gate oxide or silicon nitride was checked."], "members": [{"member": "Al_Hf–v_O", "note": "It lies on site 2 of O's 4 kinds (2 Hf and 1 Zr at a mean 2.11 Å in the crystal). -2 is never the stable charge. Its own record has further notes.", "HSE06": 5.2, "DD-r²SCAN": 5.69, "HISS": 6.01, "r²SCAN": 4.39}, {"member": "Al_Hf–C_O", "note": "It lies on site 4 of O's 4 kinds (2 Hf and 2 Zr at a mean 2.19 Å in the crystal). -2 is never the stable charge. Its own record has further notes.", "HSE06": 3.43, "DD-r²SCAN": 3.91, "HISS": 4.19, "r²SCAN": 2.71}, {"member": "Al_Hf–Mg_Hf", "note": "-2 is never the stable charge. Its own record has further notes.", "HSE06": 1.62, "DD-r²SCAN": 2.05, "HISS": 2.21, "r²SCAN": 0.93}, {"member": "Al_Hf–Si_Hf", "note": "-2 is never the stable charge. Its own record has further notes.", "HSE06": 4.77, "DD-r²SCAN": 5.27, "HISS": 5.56, "r²SCAN": 4.08}, {"member": "Al_Hf–Ti_Hf", "note": "Its own record has further notes.", "HSE06": 5.22, "DD-r²SCAN": 5.5, "HISS": 5.78, "r²SCAN": 4.34}, {"member": "Al_Hf–Sr_Hf", "note": "-2 is never the stable charge.", "HSE06": 1.56, "DD-r²SCAN": 1.93, "HISS": 2.04, "r²SCAN": 0.89}, {"member": "Al_Hf–Ta_Hf", "note": "-3 is never the stable charge. Its own record has further notes. It's outside the gap in r²SCAN.", "HSE06": 5.31, "DD-r²SCAN": 5.83, "HISS": 6.2, "r²SCAN": 4.51}, {"member": "Al_Hf–W_Hf", "note": "-3 is never the stable charge.", "HSE06": 5.18, "DD-r²SCAN": 5.64, "HISS": 6.05, "r²SCAN": 4.27}], "agreement": {"margin": 0.03, "all methods": {"on_each_member's_sign": {"agree": 8, "disagree": 0}, "on_each_pair's_order": {"agree": 25, "disagree": 2, "too_close_to_tell": 1}}, "DD-r²SCAN against HSE06": {"on_each_member's_sign": {"agree": 8, "disagree": 0}, "on_each_pair's_order": {"agree": 25, "disagree": 1, "too_close_to_tell": 2}, "mean_difference": 0.441, "mean_absolute_difference_as_percent_of_the_mean_size": 10.9, "mean_absolute_difference_in_changes_between_members_as_percent_of_their_mean_size": 5.1}, "HISS against HSE06": {"on_each_member's_sign": {"agree": 8, "disagree": 0}, "on_each_pair's_order": {"agree": 25, "disagree": 1, "too_close_to_tell": 2}, "mean_difference": 0.719, "mean_absolute_difference_as_percent_of_the_mean_size": 17.8, "mean_absolute_difference_in_changes_between_members_as_percent_of_their_mean_size": 10.2}, "r²SCAN against HSE06": {"on_each_member's_sign": {"agree": 8, "disagree": 0}, "on_each_pair's_order": {"agree": 26, "disagree": 0, "too_close_to_tell": 2}, "mean_difference": -0.771, "mean_absolute_difference_as_percent_of_the_mean_size": 19.1, "mean_absolute_difference_in_changes_between_members_as_percent_of_their_mean_size": 6.1}}}, {"quantity": "the mean of the two charges' relaxation energies, in eV", "methods_and_checks": ["DFT, in supercells of 120 to 224 sites, with the screened hybrid HSE06, r²SCAN with 1/ε∞ of exact exchange (DD-r²SCAN), the middle-range hybrid HISS and plain r²SCAN. Each has its own band edges and its own curves, along the line between the two charges' minima. A small v is a vacancy. These missed their lab check: 20 in HSE06, mostly in GaN, were too large by 0.17 eV on average (53% of their mean), as an offset and not a factor, though changes within a host were good to 28%."], "members": [{"member": "Al_Hf–v_O", "note": "It lies on site 2 of O's 4 kinds (2 Hf and 1 Zr at a mean 2.11 Å in the crystal). -2 is never the stable charge. Its own record has further notes.", "HSE06": 0.78, "DD-r²SCAN": 0.8, "r²SCAN": 0.67}, {"member": "Al_Hf–C_O", "note": "It lies on site 4 of O's 4 kinds (2 Hf and 2 Zr at a mean 2.19 Å in the crystal). -2 is never the stable charge. Its own record has further notes.", "HSE06": 1.05, "DD-r²SCAN": 1.07, "HISS": 1.12}, {"member": "Al_Hf–Mg_Hf", "note": "-2 is never the stable charge. Its own record has further notes. r²SCAN's rests on an extended curve.", "HSE06": 1.59, "DD-r²SCAN": 1.66, "HISS": 1.8, "r²SCAN": 1.4}, {"member": "Al_Hf–Si_Hf", "note": "-2 is never the stable charge. Its own record has further notes.", "HSE06": 1.74, "DD-r²SCAN": 1.83, "HISS": 1.94, "r²SCAN": 1.57}, {"member": "Al_Hf–Ti_Hf", "note": "Its own record has further notes. r²SCAN's rests on an extended curve.", "HSE06": 0.96, "HISS": 1.15, "r²SCAN": 0.72}, {"member": "Al_Hf–Sr_Hf", "note": "-2 is never the stable charge. r²SCAN's rests on an extended curve.", "HSE06": 1.53, "DD-r²SCAN": 1.59, "HISS": 1.75, "r²SCAN": 1.23}, {"member": "Al_Hf–Ta_Hf", "note": "-3 is never the stable charge. Its own record has further notes. HSE06's, DD-r²SCAN's, HISS's and r²SCAN's rest on an extended curve.", "HSE06": 1.32, "DD-r²SCAN": 1.21, "HISS": 1.28, "r²SCAN": 1.16}, {"member": "Al_Hf–W_Hf", "note": "-3 is never the stable charge. HSE06's, DD-r²SCAN's, HISS's and r²SCAN's rest on an extended curve.", "HSE06": 1.1, "DD-r²SCAN": 1.14, "HISS": 1.17}]}, {"quantity": "the classical barrier to capturing an electron, in eV, where the level is in the gap and the curves give one under 2.5", "methods_and_checks": ["DFT, in supercells of 120 to 224 sites, with the screened hybrid HSE06, r²SCAN with 1/ε∞ of exact exchange (DD-r²SCAN), the middle-range hybrid HISS and plain r²SCAN. Each has its own band edges and its own curves, along the line between the two charges' minima. A small v is a vacancy. These missed their lab check: half of 16 in HSE06 were 0.12 to 2.3 eV where the measured activation energy is under 0.09, so a high one doesn't show that the real capture is slow."], "members": [{"member": "Al_Hf–v_O", "note": "It lies on site 2 of O's 4 kinds (2 Hf and 1 Zr at a mean 2.11 Å in the crystal). -2 is never the stable charge. Its own record has further notes.", "HSE06": 0.04, "DD-r²SCAN": 0.01, "HISS": 0.04}, {"member": "Al_Hf–C_O", "note": "It lies on site 4 of O's 4 kinds (2 Hf and 2 Zr at a mean 2.19 Å in the crystal). -2 is never the stable charge. Its own record has further notes."}, {"member": "Al_Hf–Mg_Hf", "note": "-2 is never the stable charge. Its own record has further notes."}, {"member": "Al_Hf–Si_Hf", "note": "-2 is never the stable charge. Its own record has further notes."}, {"member": "Al_Hf–Ti_Hf", "note": "Its own record has further notes.", "HSE06": 0.08, "DD-r²SCAN": 0.01, "HISS": 0.04}, {"member": "Al_Hf–Sr_Hf", "note": "-2 is never the stable charge."}, {"member": "Al_Hf–Ta_Hf", "note": "-3 is never the stable charge. Its own record has further notes. HSE06's and DD-r²SCAN's rest on an extended curve."}, {"member": "Al_Hf–W_Hf", "note": "-3 is never the stable charge. DD-r²SCAN's and r²SCAN's rest on an extended curve.", "DD-r²SCAN": 0.04}]}, {"quantity": "the classical barrier to capturing a hole, in eV, where the level is in the gap and the curves give one under 2.5", "methods_and_checks": ["DFT, in supercells of 120 to 224 sites, with the screened hybrid HSE06, r²SCAN with 1/ε∞ of exact exchange (DD-r²SCAN), the middle-range hybrid HISS and plain r²SCAN. Each has its own band edges and its own curves, along the line between the two charges' minima. A small v is a vacancy. These missed their lab check: half of 16 in HSE06 were 0.12 to 2.3 eV where the measured activation energy is under 0.09, so a high one doesn't show that the real capture is slow."], "members": [{"member": "Al_Hf–v_O", "note": "It lies on site 2 of O's 4 kinds (2 Hf and 1 Zr at a mean 2.11 Å in the crystal). -2 is never the stable charge. Its own record has further notes. HSE06's is over 2.5."}, {"member": "Al_Hf–C_O", "note": "It lies on site 4 of O's 4 kinds (2 Hf and 2 Zr at a mean 2.19 Å in the crystal). -2 is never the stable charge. Its own record has further notes. HSE06's, DD-r²SCAN's, HISS's and r²SCAN's rest on an extended curve."}, {"member": "Al_Hf–Mg_Hf", "note": "-2 is never the stable charge. Its own record has further notes. HSE06's, DD-r²SCAN's, HISS's and r²SCAN's rest on an extended curve.", "HSE06": 0.02, "DD-r²SCAN": 0.08, "HISS": 0.05, "r²SCAN": 0.02}, {"member": "Al_Hf–Si_Hf", "note": "-2 is never the stable charge. Its own record has further notes."}, {"member": "Al_Hf–Ti_Hf", "note": "Its own record has further notes. HSE06's is over 2.5."}, {"member": "Al_Hf–Sr_Hf", "note": "-2 is never the stable charge. HSE06's, DD-r²SCAN's, HISS's and r²SCAN's rest on an extended curve.", "HSE06": 0.03, "HISS": 0.06, "r²SCAN": 0.0}, {"member": "Al_Hf–Ta_Hf", "note": "-3 is never the stable charge. Its own record has further notes. HSE06's is over 2.5."}, {"member": "Al_Hf–W_Hf", "note": "-3 is never the stable charge. HSE06's is over 2.5."}]}]}